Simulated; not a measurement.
{"formula": "BAsO4", "space_group": "I-4", "property": "point defect", "of": {"defect": "As vacancy"}, "method": {"name": "r²SCAN supercell at one k-point, searched from several starting structures in PBEsol, corrected for its size, and set against HSE06's band edges", "program": "VASP 6.6.1, with our DFT code for the band edges and the permittivity, and pydefect 0.10.1 for the correction", "known_error": "This sort of defect wasn't checked systematically, but donors' levels deeper than 0.1 eV were 0.4 eV from measured ones on average, and anion vacancies' 0.6 eV, and localised holes were up to 0.8 eV too deep; formation energies were 0.5 eV off for Schottky and Frenkel pairs, nearly all in halides, and a like calculation of neutral oxygen vacancies was 0.8 eV off."}, "notes": ["Charges from +3 to −5 were calculated, in a supercell of 78 atoms whose images lie 10.0 Å apart. There, at one mean-value k-point, away from Γ, VASP relaxed 55 defect structures with PBEsol, and then, with r²SCAN, the best at each charge that the defect held. A relaxation stops, often at its first step in the second functional, once it is predicted to gain under 4 meV more in the first or 8 meV in the second, and that gain is counted. One that runs out of steps may have up to 50 meV left. The size correction (after Kumagai and Oba) uses a static permittivity of 5.1 to 6.0 by axis.", "The remaining notes are on the crystal's structure and ground state.", "The gap in r²SCAN is typically 20 to 30% too narrow, by our tests."], "caution": "Some of these results are doubtful; see the notes after them.", "values": {"host_band_gap_eV": 6.86, "stable_charges": [3, 2, 1, -1, -3, -4, -5], "further_charges_may_be_stable": true, "transition_levels": [{"charges": "+3/+2", "above_valence_band_eV": 1.82, "below_conduction_band_eV": 5.04}, {"charges": "+2/+1", "above_valence_band_eV": 1.95, "below_conduction_band_eV": 4.91}, {"charges": "+1/-1", "above_valence_band_eV": 3.49, "below_conduction_band_eV": 3.37}, {"charges": "-1/-3", "above_valence_band_eV": 4.53, "below_conduction_band_eV": 2.33}, {"charges": "-3/-4", "above_valence_band_eV": null, "below_conduction_band_eV": null}, {"charges": "-4/-5", "above_valence_band_eV": null, "below_conduction_band_eV": null}], "formation_energy_with_fermi_level_at_valence_band_top_eV": {"+3": 0.16, "+2": 1.98, "+1": 3.93, "0": 7.49, "-1": 10.91, "-2": 15.66, "-3": null, "-4": null, "-5": null}, "formation_energy_with_fermi_level_in_mid_gap_eV": 7.36, "growth_for_these_energies": {"favours_the_defect": "most", "chemical_potentials_from_elements_at_0_K_eV": {"As": -1.84}, "in_equilibrium_with": ["O₂ gas at 1000 K and 1 bar", "solid B₂O₃ from the Materials Project"]}, "opposite_growth": {"chemical_potentials_from_elements_at_0_K_eV": {"As": -1.02}, "in_equilibrium_with": ["solid B₂O₃ from the Materials Project", "solid As₂O₃ from the Materials Project"], "adds_to_formation_energy_eV": 0.82}, "unpaired_electrons": {"+3": 2, "+2": 1, "+1": 0, "-1": 0, "-3": 0, "-4": null, "-5": 0}}, "structure": {"cell": {"a": 4.486, "c": 6.813}, "sites": [["B", "2a", 0, 0, 0], ["As", "2c", 0, 0.5, 0.25], ["O", "8g", 0.1579, 0.2246, 0.1175]], "relaxed_in": "r²SCAN", "starting_structure": "a measured one from the Crystallography Open Database"}, "ground_state": {"method": "r²SCAN", "program": "our DFT code", "energy_above_hull_meV_per_atom": 0, "magnetic_order": "none"}, "notes_on_the_results": {"notes": ["Aligned by the mean electrostatic potential, HSE06's valence-band top lies 0.86 eV below r²SCAN's, and its conduction-band bottom 0.50 eV above r²SCAN's, whose gap is 5.50 eV with the supercell's settings. Unless it is said below, a deep level stays put while those edges move, so its depth changes by that edge's shift.", "The level (+1/−1) takes more than one electron at once, but there the charge 0 lies 0.07 eV higher, so near that a negative U isn't shown. The level (−1/−3) takes more than one electron at once (negative U), and there the charge −2 lies 0.22 eV higher. The level (−3/−4) isn't settled, since if the localised hole comes out too deep, it comes out too near the valence band. The crossing (−3/−5) doesn't depend on that, and lies 5.44 eV above the valence-band top. At the level (−4/−5) the hole is localised on a pair of O that were 2.22 Å apart. Its energy is taken from the orbital that it empties, in the distorted cell with that orbital filled, since r²SCAN would spread it out, and moves with the valence-band top from r²SCAN to HSE06.", "At a charge of −5, one O atom nearby moves 1.0 Å away from the site, and then has 1 B at 1.43 Å and 1 As at 1.84 Å, while 7 other O atoms move 0.7 to 1.0 Å away from the site. At a charge of −3, one O atom nearby moves 1.0 Å away from the site, and then has 1 B at 1.43 Å and 1 As at 1.82 Å, while 5 other O atoms move 0.7 to 1.0 Å, and two O have formed a bond of 1.46 Å. At a charge of −1, one O atom nearby moves 1.6 Å, into the empty site, and then has 2 O at 1.39 to 1.50 Å, while one other O atom moves 1.0 Å away from the site. At a charge of +1, one O atom nearby moves 1.5 Å, into the empty site, and then has 2 O at 1.35 to 1.46 Å, while one other O atom moves 1.4 Å towards the site, and 4 atoms have between them formed 3 O–O bonds of 1.35 to 1.46 Å. At a charge of +2, with one unpaired electron and 95% of the atoms' spin on four O, one O atom nearby moves 1.9 Å, into the empty site, and then has 1 O at 1.28 Å, while one other O atom moves 1.9 Å, and 4 atoms have between them formed 2 O–O bonds of 1.28 Å. At a charge of −4 the defect has the localised hole. It is shared by two O, which close from 2.22 to 2.02 Å and hold 55% and 40% of its orbital. Another bond of 2.33 Å, between one As and one B, lengthens by 0.26 Å.", "At a charge of 0 at least one starting structure didn't settle, or rearranged the whole cell, and is left out. At a charge of −3 or above, the vacancy's holes can bond the anions around it in many ways. So further starting structures brought those anions together, or moved one towards the empty site. The most promising new structures, if any, were also relaxed in r²SCAN, and count where it finds them clearly lower. A still lower one isn't ruled out. At a charge of −5 the correction for the cell's size is 8.2 eV. It takes the charge as a point, and hasn't been tested here at so high a charge, so what rests on that state is less sure than usual.", "With the Fermi level at the conduction-band bottom, B on As's site and a distant vacancy of B together cost 3.1 eV less, so there this vacancy may turn into such a pair. By this method a hole also traps itself in the perfect crystal, by 0.91 eV, so no more than the rest of its depth binds it to the defect.", "O₂ is taken as no richer than at 1000 K and 1 bar, and all else is at 0 K. With the Fermi level near enough to the conduction-band bottom its energy is below zero, so it would form until it had pushed the Fermi level back.", "The size correction reaches 8.2 eV, so the energy at a charge of +3, −2, −3 and −5 is less sure. The charge −4 may not be stable, since its hole moves with a band edge that may lie far beyond HSE06's. By this method, the last electron at a charge of −5 is bound hardly more deeply, if at all, than one that traps itself in the perfect crystal, which gains 1.21 eV with its self-interaction avoided. So it may belong or pass to the host, and that charge may not be stable. The charge +2 is stable by only 0.07 eV, which is within this method's error, so it may not be stable at all. Its structure at a charge of +3 isn't described here, and may differ by bonds that are broken or made. Only the nearest neighbours are listed, so longer bonds may be left out. HSE06 often makes so wide a gap too narrow, by a few tenths of an eV or, in the widest, by over 2 eV, so levels may lie further from one edge or both than is given, and one just inside the true gap may be missed. The edges' error also passes into the formation energies of charged states, and of those with a shallow or localised carrier.", "Separate calculations, on this crystal or similar ones, suggest that, at a charge of −4, the vacancy may have a lower structure than this search found, in which an atom of another element has left its own site for the empty one. So the values that this is estimated to change most aren't given, and others may be off by some tenths of an eV. The other values and notes are for the structures that were found, which may persist behind a barrier that wasn't calculated.", "At one or more charges, the potentials at the distant atoms, on which the correction for the supercell's size is aligned, disagree among themselves. So that correction is unusually uncertain there, and the values that it's likeliest to spoil aren't given.", "The remaining notes are on the crystal's structure and ground state.", "An estimate puts this formula's other structure higher. It rests on a stored DFT result in our DFT code's r²SCAN+rVV10, shifted by a fit to the scale of our DFT code's r²SCAN. Only the shift depends on a structure that a learned potential relaxed."]}, "run_times": {"this_property": ["Our DFT code, r²SCAN single point (6 atoms, 5×5×5 k-mesh): 4 s on 4 vCPUs (Intel Xeon 6975P-C).", "Our DFT code, HSE06 single point with band energies (6 atoms, 75 k-points, bands at 2 k-points): 12 s on 16 vCPUs (Intel Xeon).", "Our DFT code, r²SCAN single point with band energies (6 atoms, 7×7×7 k-mesh, bands at 4 k-points): 6 s on 4 vCPUs (Intel Xeon).", "Our DFT code, r²SCAN DFPT Γ-point phonons, permittivity and Born charges with their ground state (6 atoms, 5×5×5 k-mesh, further k-points of its own for the field's response): 17 s on 4 vCPUs (AMD EPYC).", "pydefect, finite-size charge corrections, 75 runs: 2 to 5 s each on 4 vCPUs, summing to 3.1 min.", "Its runs, timed or not, include those on the perfect crystal, and any on an element, but not those behind its hull of competing phases."]}}